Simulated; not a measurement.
{"material": "amorphous SiO₂/largely crystalline HfO₂ with an oxide layer of 75% Sn and 25% Ga", "family": "dipole layers between amorphous silica and largely crystalline hafnia", "design": {"dopant": "Sn", "codopant": "Ga", "share": 25}, "added_cations_1e14_per_cm2": {"Ga": 1.81, "Sn": 5.44}, "method": "Learned potentials made this structure. NEP89 quenched the two films, and PET-MAD relaxed them, and then, with every mass set to 25 u, melted the middle of the stack at 5000 K, held it at 3200 K for 4.5 ps, cooled it to 1400 K in 9 ps and then to 100 K, and relaxed it. r²SCAN at 500 eV (PAW, Γ point, dipole correction) then relaxed it for up to 12 steps, towards 0.12 eV/Å. Atoms tagged 0 stayed where the potentials put them, and those tagged 2 moved as one body. The undoped stacks' and crystalline oxides' values were calculated beforehand in the DFT code, with the same PAW files. A threshold shift is the vacuum step of a blank, which is the same stack with a layer of HfO₂, less this stack's.", "check_against_measurements": "This method missed its check: for six elements, differences between mean shifts were 0.32 V off, where 0.25 was allowed and predicting no change gives 0.44. That supports a large change's direction, and not its size. The other quantities are unchecked. No measured shift was compared for Ga. No measured shift was compared for Sn.", "limits": "There is no silicon channel, gate metal or fixed charge, and the layer was put at the interface by hand. The potentials have no explicit long-range electrostatics. PET-MAD's energies favour large dipoles more than r²SCAN's do, so it probably exaggerates differences between layers. The slab's free faces can set its gap. The melt's height is fixed by an assumed volume for each oxide, which the added thickness mostly repeats.", "note": "This is one small glass. Its step scatters from glass to glass by 0.6 to 1.2 V, depending on the layer, so only the mean of many is a prediction. A state's shares are as the DFT code divides it among the atoms, and another division would give other shares.", "zero_of_the_shifts": "The blank only adds HfO₂ to HfO₂, which should shift nothing, yet its vacuum step lies 0.26 ± 0.05 V from that of the stack with no layer, for an unknown cause. So the zero of these shifts is unsure by about that much, and those from the blank were mostly more negative than the measured ones.", "threshold_shift_of_all_cells_V": {"mean": 0.114, "standard_error": 0.069, "cells": 120, "mean_from_the_stack_with_no_layer": 0.375}, "r2SCAN": {"vacuum_step_hafnia_less_silica_eV": -0.375, "slab_gap_eV": 2.382, "highest_filled_state_shares": {"Si": 0.0, "O": 0.96, "Hf": 0.04, "Sn": 0.0, "Ga": 0.0}, "lowest_empty_state_shares": {"Si": 0.06, "O": 0.59, "Hf": 0.01, "Sn": 0.3, "Ga": 0.04}, "threshold_shift_V": -0.998, "largest_force_left_eV_per_angstrom": 0.106, "dopants": {"Ga": {"effective_coordination_number": 3.74, "oxygen_bond_angstrom": 1.824, "share_of_its_oxygens_on_Si": 0.62, "share_of_its_oxygens_on_Hf": 0.12}, "Sn": {"effective_coordination_number": 4.34, "oxygen_bond_angstrom": 1.987, "share_of_its_oxygens_on_Si": 0.5, "share_of_its_oxygens_on_Hf": 0.46}}, "Si_O_Si_bridges": 38, "oxygens_on_one_Si": 20, "O_O_bonds": 0}, "structure_from_the_learned_potentials": {"cell_angstrom": [10.5, 10.5, 29.0], "elements": "Si Si Si O Si O Si O O O O Si Si Si Si O O Si O Si Si O O Si O Si O O Si O O Si O Si O Si Si O Si Si Si O O O O O O O O Si O O O O Si O O O O O O O O O O O O O O O O O O Hf Hf O O O O O O O O O Hf O O O O O O O O Hf O O O Hf O Hf O O Hf O Hf Hf Hf O O O Hf O O Hf Hf O O Hf O O Hf Hf O O O Hf Hf O O Hf Hf O Hf O O O O Hf Hf O O Hf O O Sn O O O Ga Sn O O O O O Ga O O O O O Sn O O Sn Sn Sn", "tags": "10111100011101110101110110100110100001000111000001010100100100000101011121111211211122212221211122121122112222222211222211212111121121211212122111111111111111111111111", "positions_angstrom": [[0.856, 4.029, 17.149], [4.583, 10.281, 6.104], [5.852, 7.796, 10.977], [7.295, 8.013, 11.657], [2.107, 8.684, 13.508], [8.319, 3.802, 10.053], [7.96, 3.932, 8.49], [3.571, 0.845, 5.346], [2.392, 4.998, 7.608], [0.75, 9.115, 12.77], [3.192, 6.298, 9.671], [8.273, 6.718, 11.782], [2.43, 1.911, 5.863], [1.392, 2.167, 11.588], [4.28, 2.766, 10.511], [3.122, 0.534, 9.783], [4.439, 0.126, 7.707], [2.186, 5.819, 13.898], [9.932, 1.533, 7.362], [9.702, 6.586, 14.46], [8.951, 2.5, 10.791], [0.632, 5.863, 14.3], [4.771, 2.489, 8.885], [0.052, 9.919, 11.552], [5.016, 4.137, 11.069], [3.667, 1.329, 8.508], [4.945, 7.001, 12.051], [2.744, 3.464, 5.435], [8.448, 7.494, 6.661], [7.825, 2.364, 12.005], [1.098, 0.603, 11.139], [3.612, 7.319, 6.391], [1.698, 3.429, 18.363], [7.721, 10.218, 5.922], [0.664, 5.128, 5.742], [2.115, 6.365, 8.44], [6.062, 6.389, 8.13], [9.304, 7.041, 12.97], [2.249, 4.91, 5.983], [8.604, 1.15, 8.216], [9.87, 1.815, 5.758], [2.63, 2.915, 10.697], [10.301, 8.925, 10.272], [8.99, 6.634, 10.333], [9.361, 3.34, 5.421], [0.924, 1.578, 5.294], [7.606, 2.42, 8.031], [9.434, 7.773, 7.939], [8.337, 8.736, 5.62], [9.974, 7.542, 9.442], [4.711, 6.505, 7.269], [8.964, 1.192, 9.8], [7.852, 10.403, 7.535], [1.839, 8.495, 15.105], [9.651, 4.77, 6.165], [9.295, 4.494, 7.737], [0.742, 6.578, 9.22], [6.132, 10.405, 5.577], [3.072, 6.178, 5.335], [2.677, 4.719, 12.813], [4.128, 8.732, 5.805], [7.008, 7.414, 7.355], [8.808, 6.131, 5.83], [6.715, 4.896, 8.119], [2.352, 7.602, 7.401], [9.205, 0.058, 12.185], [8.712, 0.802, 5.179], [1.196, 3.44, 15.709], [2.51, 1.845, 7.49], [7.485, 5.391, 12.115], [5.93, 6.863, 9.657], [10.444, 2.879, 11.289], [8.646, 1.635, 23.748], [3.301, 7.04, 19.772], [5.719, 8.812, 18.504], [4.666, 3.327, 18.097], [4.457, 5.206, 20.038], [8.616, 3.386, 21.793], [6.633, 10.292, 19.547], [3.875, 7.405, 17.798], [0.962, 8.621, 23.821], [3.313, 9.691, 13.081], [2.33, 1.311, 19.725], [9.892, 5.062, 20.12], [4.771, 5.123, 22.277], [8.65, 8.627, 23.757], [8.614, 10.374, 21.801], [6.482, 6.973, 18.456], [5.891, 3.376, 21.981], [3.401, 1.628, 23.76], [8.619, 6.885, 21.792], [4.857, 1.832, 20.129], [0.646, 6.879, 21.992], [9.06, 3.327, 19.601], [7.132, 3.836, 19.292], [6.404, 8.229, 15.867], [3.402, 8.618, 23.748], [7.36, 6.876, 23.374], [7.962, 9.241, 17.649], [10.026, 5.131, 22.279], [6.817, 5.104, 16.73], [6.055, 3.736, 13.95], [7.355, 3.381, 23.374], [3.367, 6.857, 21.8], [0.144, 6.952, 19.247], [8.631, 10.377, 19.443], [10.026, 8.626, 22.29], [3.361, 10.38, 21.803], [3.362, 3.367, 21.794], [3.4, 5.114, 23.754], [10.027, 1.629, 22.286], [0.96, 1.629, 23.816], [0.957, 5.129, 23.812], [7.358, 10.378, 23.382], [5.818, 5.002, 18.509], [9.522, 7.828, 15.498], [0.639, 3.379, 21.995], [2.111, 10.374, 23.391], [6.211, 8.624, 23.805], [0.64, 10.376, 22.008], [6.036, 1.684, 18.534], [0.029, 9.596, 16.296], [6.206, 5.127, 23.803], [8.911, 2.735, 14.536], [8.647, 5.135, 23.744], [8.217, 3.724, 16.05], [3.214, 3.051, 19.612], [0.996, 0.484, 15.459], [0.926, 5.65, 17.108], [2.11, 6.87, 23.384], [7.821, 6.96, 16.744], [10.394, 10.477, 18.155], [4.77, 1.628, 22.283], [1.902, 8.486, 19.959], [6.208, 1.634, 23.806], [9.904, 8.813, 20.127], [4.718, 8.541, 20.141], [4.778, 8.622, 22.281], [6.96, 10.042, 15.998], [5.886, 10.378, 21.997], [8.053, 1.654, 18.577], [2.11, 3.375, 23.382], [5.892, 6.873, 21.983], [9.689, 3.682, 17.496], [1.188, 10.288, 19.755], [8.82, 10.418, 15.265], [9.109, 6.654, 18.104], [2.431, 7.171, 12.935], [1.866, 1.96, 14.918], [3.651, 5.715, 11.434], [4.84, 1.674, 11.597], [1.802, 5.885, 19.502], [3.119, 5.904, 15.202], [8.66, 5.567, 15.196], [6.686, 2.315, 16.419], [6.628, 3.866, 12.25], [5.262, 9.237, 10.6], [3.618, 1.667, 15.388], [9.929, 1.51, 20.211], [1.802, 2.119, 13.104], [0.958, 8.181, 17.56], [5.336, 2.231, 14.906], [5.467, 0.072, 17.304], [6.476, 0.65, 14.204], [3.981, 10.403, 11.411], [8.419, 1.087, 13.643], [2.29, 7.053, 16.594]]}, "structure_after_r2SCAN": {"cell_angstrom": [10.5, 10.5, 29.0], "elements": "Si Si Si O Si O Si O O O O Si Si Si Si O O Si O Si Si O O Si O Si O O Si O O Si O Si O Si Si O Si Si Si O O O O O O O O Si O O O O Si O O O O O O O O O O O O O O O O O O Hf Hf O O O O O O O O O Hf O O O O O O O O Hf O O O Hf O Hf O O Hf O Hf Hf Hf O O O Hf O O Hf Hf O O Hf O O Hf Hf O O O Hf Hf O O Hf Hf O Hf O O O O Hf Hf O O Hf O O Sn O O O Ga Sn O O O O O Ga O O O O O Sn O O Sn Sn Sn", "tags": "10111100011101110101110110100110100001000111000001010100100100000101011121111211211122212221211122121122112222222211222211212111121121211212122111111111111111111111111", "positions_angstrom": [[0.984, 3.93, 17.007], [4.583, 10.281, 6.104], [5.942, 7.873, 10.954], [7.39, 7.992, 11.639], [2.164, 8.632, 13.438], [8.338, 3.791, 10.046], [7.96, 3.932, 8.49], [3.571, 0.845, 5.346], [2.392, 4.998, 7.608], [0.835, 9.08, 12.662], [3.184, 6.34, 9.673], [8.283, 6.634, 11.737], [2.43, 1.911, 5.863], [1.412, 2.113, 11.495], [4.276, 2.814, 10.486], [3.189, 0.502, 9.802], [4.439, 0.126, 7.707], [2.292, 5.75, 13.852], [9.932, 1.533, 7.362], [9.796, 6.415, 14.37], [8.974, 2.492, 10.782], [0.725, 5.716, 14.162], [4.771, 2.489, 8.885], [0.073, 9.881, 11.482], [5.028, 4.19, 10.991], [3.667, 1.329, 8.508], [4.969, 7.146, 12.016], [2.744, 3.464, 5.435], [8.448, 7.494, 6.661], [7.849, 2.334, 11.985], [1.042, 0.588, 10.987], [3.612, 7.319, 6.391], [1.926, 3.43, 18.193], [7.721, 10.218, 5.922], [0.664, 5.128, 5.742], [2.115, 6.365, 8.44], [6.062, 6.389, 8.13], [9.377, 6.863, 12.882], [2.249, 4.91, 5.983], [8.604, 1.15, 8.216], [9.87, 1.815, 5.758], [2.62, 2.903, 10.605], [10.294, 8.859, 10.239], [8.964, 6.549, 10.27], [9.361, 3.34, 5.421], [0.924, 1.578, 5.294], [7.606, 2.42, 8.031], [9.434, 7.773, 7.939], [8.337, 8.736, 5.62], [9.964, 7.483, 9.428], [4.711, 6.505, 7.269], [8.973, 1.188, 9.789], [7.852, 10.403, 7.535], [1.864, 8.408, 15.022], [9.651, 4.77, 6.165], [9.295, 4.494, 7.737], [0.727, 6.52, 9.194], [6.132, 10.405, 5.577], [3.072, 6.178, 5.335], [2.862, 4.68, 12.776], [4.128, 8.732, 5.805], [7.008, 7.414, 7.355], [8.808, 6.131, 5.83], [6.715, 4.896, 8.119], [2.352, 7.602, 7.401], [9.234, -0.004, 12.138], [8.712, 0.802, 5.179], [1.298, 3.306, 15.571], [2.51, 1.845, 7.49], [7.388, 5.377, 12.064], [5.933, 6.911, 9.644], [10.462, 2.866, 11.297], [8.735, 1.522, 23.636], [3.31, 7.006, 19.682], [5.696, 8.675, 18.354], [4.828, 3.192, 17.965], [4.481, 5.1, 19.88], [8.705, 3.273, 21.682], [6.697, 10.151, 19.373], [3.873, 7.506, 17.698], [1.05, 8.508, 23.71], [3.389, 9.629, 13.035], [2.424, 1.226, 19.539], [10.021, 4.957, 20.025], [4.859, 5.011, 22.166], [8.738, 8.515, 23.646], [8.702, 10.262, 21.69], [6.493, 6.87, 18.249], [5.979, 3.264, 21.87], [3.489, 1.515, 23.648], [8.708, 6.773, 21.68], [4.968, 1.717, 20.005], [0.735, 6.767, 21.88], [9.174, 3.231, 19.532], [7.31, 3.859, 19.238], [6.507, 8.014, 15.566], [3.49, 8.506, 23.636], [7.449, 6.764, 23.262], [7.993, 9.103, 17.448], [10.115, 5.019, 22.167], [6.92, 4.934, 16.638], [5.984, 3.675, 13.88], [7.443, 3.268, 23.262], [3.456, 6.744, 21.688], [0.119, 6.867, 19.168], [8.682, 10.258, 19.315], [10.115, 8.514, 22.179], [3.449, 10.268, 21.691], [3.45, 3.255, 21.682], [3.488, 5.002, 23.642], [10.115, 1.516, 22.174], [1.048, 1.517, 23.704], [1.045, 5.016, 23.7], [7.446, 10.266, 23.27], [5.929, 4.882, 18.432], [9.602, 7.674, 15.381], [0.727, 3.266, 21.884], [2.2, 10.262, 23.279], [6.299, 8.512, 23.694], [0.728, 10.264, 21.896], [6.11, 1.503, 18.391], [0.049, 9.485, 16.171], [6.294, 5.015, 23.691], [8.994, 2.624, 14.489], [8.735, 5.023, 23.633], [8.348, 3.58, 16.042], [3.361, 2.952, 19.491], [1.01, 0.374, 15.313], [0.943, 5.538, 16.86], [2.198, 6.758, 23.273], [7.877, 6.814, 16.59], [10.412, 10.385, 18.015], [4.858, 1.516, 22.172], [1.95, 8.473, 19.895], [6.296, 1.521, 23.695], [9.925, 8.706, 20.004], [4.822, 8.407, 20.041], [4.866, 8.51, 22.169], [6.976, 9.824, 15.804], [5.974, 10.265, 21.885], [8.108, 1.593, 18.542], [2.199, 3.262, 23.271], [5.981, 6.76, 21.871], [9.854, 3.522, 17.434], [1.197, 10.268, 19.654], [8.841, 10.272, 15.129], [9.127, 6.507, 18.0], [2.486, 7.11, 12.863], [1.946, 1.816, 14.802], [3.74, 5.795, 11.424], [4.878, 1.754, 11.59], [1.842, 5.894, 19.203], [3.204, 5.895, 15.16], [8.772, 5.389, 15.113], [6.797, 2.178, 16.324], [6.616, 3.806, 12.218], [5.452, 9.365, 10.612], [3.69, 1.485, 15.274], [10.065, 1.357, 20.086], [1.939, 1.977, 12.974], [0.933, 8.088, 17.478], [5.398, 2.144, 14.872], [5.518, -0.084, 17.124], [6.5, 0.576, 14.076], [4.102, 10.449, 11.437], [8.446, 1.012, 13.585], [2.293, 6.984, 16.551]]}, "run_times": ["melt and quench of 2 cells with the learned potential PET-MAD, 64 runs (167 atoms): 2,105 to 6,058 s each on 4 vCPUs (AMD EPYC, Intel Xeon).", "r²SCAN relaxation, 128 runs (167 atoms): 113 to 1,350 s each on 16 vCPUs (AMD EPYC, Intel Xeon).", "HSE06 single point, 4 runs (167 atoms): 551 to 1,048 s each on 16 vCPUs (Intel Xeon)."]}